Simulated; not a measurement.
{"formula": "Ag3Zn4F12", "space_group": "Im-3", "property": "Bader charges", "method": {"name": "r²SCAN, with Bader's analysis of the density", "program": "our DFT code", "known_error": "In our tests on over 100 crystals, our DFT code's and VASP's mean charges of an element differed by 0.01 e in the median, and by about 0.3 e at most, in perchlorates, where our DFT code's match a calculation with all the electrons."}, "notes": ["A Bader charge is not an oxidation state: in a salt it's usually smaller, and in an alloy it also counts how the atoms share the space.", "Our own script averages the atoms' charges, and gives any maximum of the density on a bond between two like atoms of a non-metal or metalloid to those atoms.", "Electrons between the atoms, as in an electride, count as an atom's unless the density has a maximum there.", "The remaining notes are on the crystal's structure and ground state.", "Without a U, r²SCAN can turn an insulating oxide or halide with moments into a metal.", "r²SCAN can give a metal moments that are too large, or that the real one lacks, and can choose the wrong order."], "caution": "The crystal's structure or ground state is in some doubt; see the notes after the results.", "values": {"mean_charges_e": {"Ag": 0.97, "Zn": 1.53, "F": -0.75}, "mean_basin_volumes_Å3": {"Ag": 16.7, "Zn": 8.4, "F": 12.8}}, "structure": {"cell": {"a": 7.877}, "sites": [["Ag", "6b", 0, 0.5, 0.5], ["Zn", "8c", 0.25, 0.25, 0.25], ["F", "24g", 0, 0.2091, 0.2969]], "relaxed_in": "r²SCAN", "starting_structure": "a calculated one from the Alexandria database"}, "ground_state": {"method": "r²SCAN", "program": "our DFT code", "energy_above_hull_meV_per_atom": 21, "magnetic_order": "ferromagnetic", "kind_of_order_is_decided_in_this_method": false}, "notes_on_the_results": {"notes": ["The basins leave out 3% of the cell, where the density is under 0.001 electrons per bohr³.", "The remaining notes are on the crystal's structure and ground state.", "The magnetic order is undecided, since the lowest states are too close to rank with confidence."]}, "run_times": {"this_property": ["Our DFT code, r²SCAN single point with Bader charges (19 atoms, 8×8×8 k-mesh, spin-polarised): 35 s on 16 vCPUs (AMD EPYC)."]}}